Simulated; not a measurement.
{"material": "amorphous SiO₂/largely crystalline HfO₂ with an oxide layer of 50% Ga and 50% Y", "family": "dipole layers between amorphous silica and largely crystalline hafnia", "design": {"dopant": "Ga", "codopant": "Y", "share": 50}, "added_cations_1e14_per_cm2": {"Ga": 3.63, "Y": 3.63}, "method": "Learned potentials made this structure. NEP89 quenched the two films, and PET-MAD relaxed them, and then, with every mass set to 25 u, melted the middle of the stack at 5000 K, held it at 3200 K for 4.5 ps, cooled it to 1400 K in 9 ps and then to 100 K, and relaxed it. r²SCAN at 500 eV (PAW, Γ point, dipole correction) then relaxed it for up to 12 steps, towards 0.12 eV/Å. Atoms tagged 0 stayed where the potentials put them, and those tagged 2 moved as one body. The undoped stacks' and crystalline oxides' values were calculated beforehand in the DFT code, with the same PAW files. A threshold shift is the vacuum step of a blank, which is the same stack with a layer of HfO₂, less this stack's.", "check_against_measurements": "This method missed its check: for six elements, differences between mean shifts were 0.32 V off, where 0.25 was allowed and predicting no change gives 0.44. That supports a large change's direction, and not its size. The other quantities are unchecked. No measured shift was compared for Ga. Measured with Y alone, in other stacks: −0.14 V for 0.1 nm of its oxide, and −0.22 V for 0.7 nm (Zheng et al., IEEE Transactions on Electron Devices, 2022).", "limits": "There is no silicon channel, gate metal or fixed charge, and the layer was put at the interface by hand. The potentials have no explicit long-range electrostatics. PET-MAD's energies favour large dipoles more than r²SCAN's do, so it probably exaggerates differences between layers. The slab's free faces can set its gap. The melt's height is fixed by an assumed volume for each oxide, which the added thickness mostly repeats.", "note": "This is one small glass. Its step scatters from glass to glass by 0.6 to 1.2 V, depending on the layer, so only the mean of many is a prediction. A state's shares are as the DFT code divides it among the atoms, and another division would give other shares.", "zero_of_the_shifts": "The blank only adds HfO₂ to HfO₂, which should shift nothing, yet its vacuum step lies 0.26 ± 0.05 V from that of the stack with no layer, for an unknown cause. So the zero of these shifts is unsure by about that much, and those from the blank were mostly more negative than the measured ones. This layer's mean shift is negative from the blank and positive from the stack with no layer, so the calculation doesn't show which way it moves a threshold.", "threshold_shift_of_all_cells_V": {"mean": -0.249, "standard_error": 0.071, "cells": 126, "mean_from_the_stack_with_no_layer": 0.009}, "r2SCAN": {"vacuum_step_hafnia_less_silica_eV": -1.707, "slab_gap_eV": 4.031, "highest_filled_state_shares": {"O": 0.94, "Si": 0.01, "Hf": 0.03, "Ga": 0.01, "Y": 0.01}, "lowest_empty_state_shares": {"O": 0.4, "Si": 0.0, "Hf": 0.59, "Ga": 0.0, "Y": 0.0}, "threshold_shift_V": -0.118, "largest_force_left_eV_per_angstrom": 0.85, "dopants": {"Ga": {"effective_coordination_number": 4.18, "oxygen_bond_angstrom": 1.864, "share_of_its_oxygens_on_Si": 0.33, "share_of_its_oxygens_on_Hf": 0.53}, "Y": {"effective_coordination_number": 5.38, "oxygen_bond_angstrom": 2.28, "share_of_its_oxygens_on_Si": 0.45, "share_of_its_oxygens_on_Hf": 0.65}}, "Si_O_Si_bridges": 42, "oxygens_on_one_Si": 12, "O_O_bonds": 0}, "structure_from_the_learned_potentials": {"cell_angstrom": [10.5, 10.5, 28.0], "elements": "O Si O O O O O O Si Si O O O Si O O O Si O O Si O O O Si Si O Si Si Si Si O O O O O O Si Si O Si O Si O O O O O Si Si O O O Si O O O Si O O Si O Si O O Si Si O O O O O Hf O O O Hf O O O O O O O O O Hf O Hf O O O O O O O Hf O O O O O Hf O Hf O O O Hf O Hf Hf Hf O O O Hf O Hf Hf O O O Hf Hf O Hf O Hf O O Hf O O O Hf O Hf Hf Hf O Hf O O Ga Y O Ga Ga O O Y O O O Y O O O O O Y Ga O", "tags": "11000011000111110101000110110001100010001001010111000100100101010110100021211122221122221212212211122111121222221212111121122122212211111212211111111111111111111111", "positions_angstrom": [[6.055, 6.421, 14.287], [0.793, 1.148, 9.119], [7.84, 9.416, 5.483], [8.157, 5.403, 7.273], [1.144, 0.239, 5.73], [3.814, 4.537, 5.471], [6.46, 8.827, 10.067], [6.532, 0.852, 9.582], [5.002, 1.686, 6.006], [2.759, 5.348, 6.433], [5.724, 2.92, 5.26], [3.653, 0.693, 11.886], [4.17, 9.95, 9.636], [4.8, 0.45, 13.004], [1.201, 3.086, 14.005], [6.393, 7.184, 11.965], [7.448, 3.324, 8.781], [5.5, 6.135, 12.815], [1.737, 1.59, 7.852], [2.728, 8.726, 11.699], [8.158, 5.497, 5.645], [0.932, 2.723, 5.532], [3.029, 6.828, 5.852], [9.396, 4.703, 9.704], [9.59, 8.718, 11.662], [9.995, 9.21, 8.536], [9.86, 8.666, 10.068], [10.007, 3.563, 10.76], [6.322, 9.556, 6.049], [4.019, 7.942, 6.467], [8.679, 4.283, 8.323], [5.078, 5.55, 9.872], [9.602, 7.263, 12.352], [1.177, 5.092, 6.332], [6.14, 9.698, 7.667], [0.122, 8.522, 5.487], [9.427, 1.135, 14.054], [4.744, 5.787, 8.329], [5.435, 4.437, 5.714], [9.903, 0.354, 8.585], [10.213, 10.218, 14.065], [5.652, 0.36, 5.389], [0.051, 3.935, 6.11], [5.787, 1.724, 13.326], [9.838, 3.474, 7.505], [5.251, 2.966, 10.018], [8.956, 8.503, 7.523], [1.7, 0.202, 10.11], [3.026, 10.083, 10.837], [6.211, 2.296, 8.924], [4.578, 7.365, 7.904], [5.369, 8.294, 5.636], [9.338, 4.465, 5.156], [6.607, 8.742, 11.655], [8.583, 6.984, 5.245], [2.973, 9.179, 6.377], [0.325, 2.426, 9.958], [1.333, 9.26, 6.334], [5.412, 1.902, 7.551], [0.609, 4.428, 11.63], [9.041, 8.372, 5.901], [5.811, 4.647, 12.175], [1.845, 1.586, 6.232], [8.09, 9.244, 12.048], [5.596, 4.886, 7.276], [4.852, 4.249, 10.871], [5.747, 9.975, 9.2], [3.397, 1.702, 5.823], [0.056, 9.668, 12.558], [3.217, 5.222, 8.016], [0.969, 8.95, 7.891], [6.674, 5.241, 5.016], [6.529, 7.863, 22.558], [1.326, 2.683, 19.314], [10.485, 6.124, 22.931], [8.898, 5.129, 13.781], [0.332, 2.129, 15.446], [9.782, 9.635, 19.165], [2.427, 9.62, 22.979], [5.232, 9.612, 22.928], [2.746, 4.365, 21.155], [0.026, 4.376, 20.968], [4.597, 7.609, 17.01], [9.257, 2.445, 19.227], [2.428, 6.115, 22.972], [8.002, 0.866, 21.167], [6.528, 0.864, 22.555], [7.674, 9.617, 22.984], [0.021, 4.314, 18.783], [0.033, 0.867, 20.971], [8.855, 3.009, 11.7], [10.478, 2.628, 22.922], [2.752, 0.865, 21.163], [5.589, 9.609, 12.558], [5.283, 7.857, 20.97], [8.004, 7.87, 21.174], [0.225, 7.762, 18.755], [6.994, 0.592, 17.626], [8.812, 4.408, 17.745], [5.275, 4.362, 20.962], [2.422, 2.62, 22.973], [1.011, 3.563, 16.932], [5.391, 1.021, 18.725], [2.767, 7.975, 14.966], [2.643, 2.692, 17.812], [0.034, 7.881, 20.979], [1.198, 5.915, 18.408], [7.998, 4.371, 21.162], [3.866, 6.114, 21.445], [7.669, 2.617, 22.973], [9.116, 6.12, 21.458], [1.278, 4.369, 22.551], [2.466, 4.315, 13.096], [5.281, 0.859, 20.967], [1.588, 0.962, 17.346], [5.231, 6.108, 22.923], [5.394, 7.829, 18.909], [6.432, 2.919, 18.54], [8.258, 9.494, 16.976], [4.876, 2.24, 15.146], [5.227, 2.615, 22.92], [6.509, 5.981, 18.834], [1.796, 8.377, 17.659], [1.284, 7.87, 22.561], [1.279, 0.869, 22.556], [4.488, 9.699, 19.189], [3.868, 9.616, 21.45], [7.674, 6.113, 22.982], [9.112, 2.62, 21.448], [4.015, 6.217, 19.33], [10.484, 9.628, 22.942], [3.862, 2.616, 21.444], [4.05, 2.592, 19.359], [3.812, 4.365, 17.359], [7.118, 8.516, 18.324], [8.027, 2.55, 17.224], [3.799, 3.712, 14.49], [6.524, 4.364, 22.55], [0.094, 0.987, 18.81], [9.12, 9.62, 21.462], [2.752, 7.868, 21.166], [5.188, 4.481, 18.871], [7.388, 6.207, 16.28], [9.383, 6.182, 19.403], [2.638, 7.608, 13.179], [2.722, 6.438, 16.942], [4.122, 0.346, 14.51], [10.286, 5.615, 12.736], [8.144, 6.182, 17.932], [3.889, 6.256, 12.809], [9.446, 0.899, 17.057], [8.413, 7.138, 14.526], [3.376, 3.951, 11.395], [6.639, 2.811, 15.708], [9.136, 3.076, 15.589], [8.044, 2.97, 13.661], [9.387, 7.686, 17.264], [9.486, 9.104, 14.995], [7.01, 8.806, 15.559], [1.093, 0.179, 14.842], [1.449, 6.097, 13.47], [2.7, 9.836, 16.091], [5.974, 7.318, 15.89], [4.201, 1.399, 17.011]]}, "structure_after_r2SCAN": {"cell_angstrom": [10.5, 10.5, 28.0], "elements": "O Si O O O O O O Si Si O O O Si O O O Si O O Si O O O Si Si O Si Si Si Si O O O O O O Si Si O Si O Si O O O O O Si Si O O O Si O O O Si O O Si O Si O O Si Si O O O O O Hf O O O Hf O O O O O O O O O Hf O Hf O O O O O O O Hf O O O O O Hf O Hf O O O Hf O Hf Hf Hf O O O Hf O Hf Hf O O O Hf Hf O Hf O Hf O O Hf O O O Hf O Hf Hf Hf O Hf O O Ga Y O Ga Ga O O Y O O O Y O O O O O Y Ga O", "tags": "11000011000111110101000110110001100010001001010111000100100101010110100021211122221122221212212211122111121222221212111121122122212211111212211111111111111111111111", "positions_angstrom": [[5.098, 6.402, 14.571], [0.758, 1.216, 9.099], [7.84, 9.416, 5.483], [8.157, 5.403, 7.273], [1.144, 0.239, 5.73], [3.814, 4.537, 5.471], [6.378, 8.738, 10.115], [6.524, 0.814, 9.589], [5.002, 1.686, 6.006], [2.759, 5.348, 6.433], [5.724, 2.92, 5.26], [3.643, 0.827, 11.762], [4.151, 9.972, 9.58], [4.818, 0.675, 12.859], [1.089, 3.262, 13.722], [6.379, 7.346, 12.478], [7.448, 3.324, 8.781], [5.224, 6.228, 12.961], [1.737, 1.59, 7.852], [2.614, 8.874, 11.615], [8.158, 5.497, 5.645], [0.932, 2.723, 5.532], [3.029, 6.828, 5.852], [9.414, 4.824, 9.635], [9.699, 8.954, 11.598], [9.995, 9.21, 8.536], [9.831, 8.668, 10.039], [10.074, 3.731, 10.691], [6.322, 9.556, 6.049], [4.019, 7.942, 6.467], [8.679, 4.283, 8.323], [5.149, 5.575, 9.858], [10.187, 7.68, 12.452], [1.177, 5.092, 6.332], [6.14, 9.698, 7.667], [0.122, 8.522, 5.487], [9.253, 1.536, 13.973], [4.744, 5.787, 8.329], [5.435, 4.437, 5.714], [9.903, 0.354, 8.585], [10.119, 10.691, 13.831], [5.652, 0.36, 5.389], [0.051, 3.935, 6.11], [5.782, 1.975, 13.114], [9.838, 3.474, 7.505], [5.367, 2.992, 10.101], [8.956, 8.503, 7.523], [1.666, 0.274, 10.059], [3.0, 10.192, 10.76], [6.22, 2.28, 8.938], [4.578, 7.365, 7.904], [5.369, 8.294, 5.636], [9.338, 4.465, 5.156], [6.556, 8.778, 11.7], [8.583, 6.984, 5.245], [2.973, 9.179, 6.377], [0.341, 2.533, 9.918], [1.333, 9.26, 6.334], [5.412, 1.902, 7.551], [0.652, 4.7, 11.485], [9.041, 8.372, 5.901], [5.734, 4.802, 12.265], [1.845, 1.586, 6.232], [8.11, 9.074, 12.065], [5.596, 4.886, 7.276], [4.891, 4.306, 10.88], [5.734, 9.936, 9.204], [3.397, 1.702, 5.823], [-0.126, 10.256, 12.271], [3.217, 5.222, 8.016], [0.969, 8.95, 7.891], [6.674, 5.241, 5.016], [6.588, 8.438, 22.265], [1.352, 3.237, 19.011], [10.544, 6.699, 22.638], [8.732, 5.584, 13.408], [0.264, 2.519, 15.295], [9.829, 10.196, 18.958], [2.486, 10.195, 22.686], [5.291, 10.186, 22.635], [2.804, 4.94, 20.862], [0.085, 4.951, 20.675], [4.516, 8.242, 16.736], [9.278, 3.008, 18.933], [2.486, 6.689, 22.68], [8.06, 1.441, 20.874], [6.586, 1.438, 22.262], [7.732, 10.191, 22.692], [0.03, 4.874, 18.472], [0.091, 1.442, 20.678], [8.916, 3.203, 11.621], [10.536, 3.202, 22.629], [2.81, 1.44, 20.87], [5.625, 9.842, 12.442], [5.341, 8.432, 20.677], [8.063, 8.445, 20.881], [0.201, 8.318, 18.481], [6.92, 1.132, 17.218], [8.802, 4.966, 17.446], [5.334, 4.937, 20.669], [2.48, 3.194, 22.68], [0.984, 4.092, 16.638], [5.394, 1.576, 18.449], [2.593, 8.347, 14.739], [2.645, 3.242, 17.501], [0.093, 8.456, 20.686], [1.179, 6.471, 18.076], [8.057, 4.946, 20.869], [3.924, 6.689, 21.152], [7.727, 3.191, 22.68], [9.175, 6.695, 21.165], [1.337, 4.943, 22.258], [2.4, 4.442, 12.911], [5.34, 1.434, 20.674], [1.548, 1.522, 16.998], [5.289, 6.682, 22.63], [5.338, 8.402, 18.597], [6.44, 3.449, 18.281], [8.118, 10.003, 16.565], [4.921, 2.527, 14.94], [5.285, 3.19, 22.628], [6.493, 6.548, 18.374], [1.763, 8.914, 17.396], [1.342, 8.445, 22.268], [1.337, 1.444, 22.263], [4.468, 10.268, 18.937], [3.926, 10.19, 21.157], [7.732, 6.688, 22.69], [9.17, 3.195, 21.155], [4.059, 6.766, 19.064], [10.542, 10.203, 22.649], [3.921, 3.191, 21.151], [4.062, 3.145, 19.06], [3.786, 4.931, 17.109], [7.032, 9.105, 17.956], [8.023, 3.086, 16.958], [3.671, 3.852, 14.346], [6.582, 4.939, 22.257], [0.106, 1.529, 18.532], [9.179, 10.195, 21.169], [2.811, 8.443, 20.874], [5.195, 5.043, 18.567], [7.42, 6.746, 15.835], [9.376, 6.725, 19.101], [2.5, 7.734, 13.04], [2.693, 6.923, 16.566], [4.172, 0.599, 14.37], [10.346, 5.839, 12.682], [8.16, 6.737, 17.542], [3.716, 6.424, 12.406], [9.41, 1.421, 16.819], [8.386, 7.679, 14.097], [3.39, 3.976, 11.281], [6.611, 3.33, 15.454], [9.132, 3.607, 15.334], [7.954, 3.411, 13.47], [9.307, 8.275, 17.036], [9.418, 9.536, 14.728], [6.89, 9.215, 15.154], [1.011, 0.582, 14.586], [1.466, 6.164, 13.577], [2.624, 10.245, 15.842], [5.875, 7.727, 15.612], [4.177, 1.885, 16.788]]}, "run_times": ["melt and quench of 2 cells with the learned potential PET-MAD, 64 runs (164 atoms): 1,965 to 5,488 s each on 4 vCPUs (AMD EPYC, Intel Xeon).", "r²SCAN relaxation, 127 runs (164 atoms): 103 to 983 s each on 16 vCPUs (AMD EPYC, Intel Xeon).", "HSE06 single point, 4 runs (164 atoms): 441 to 606 s each on 16 vCPUs (AMD EPYC)."]}